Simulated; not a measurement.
{"formula": "FeB", "space_group": "Pnma", "property": "relaxed structure and ground state", "method": {"name": "rev-vdW-DF2", "program": "VASP 6.6.1", "in_general": "The crystal is relaxed with density functional theory in VASP, a plane-wave PAW code, using rev-vdW-DF2, a nonlocal van der Waals functional, with spin. DFT starts from a learned potential's guess (PET-MAD or PET-OMat) where that lies near the starting structure, and from the starting structure too where the guess goes far. A few collinear magnetic orders are tried wherever a moment survives, and the relaxation keeps the starting symmetry unless such an order lowers it. All this is at 0 K, for perfectly ordered crystals, without zero-point energy, spin–orbit coupling or a Hubbard U. VASP gives the energies, forces and stresses, and our own optimiser moves the atoms and the cell, with the stress corrected for the finite cutoff.", "caveats": ["This functional's exchange is a GGA's, which makes a magnetic insulator's gap far too narrow, or closes it. In our test rev-vdW-DF2 gave NiCl₂ 1.0 eV, where HSE06 gave 4.2."]}, "notes": ["This functional's exchange is a GGA's, which makes a magnetic insulator's gap far too narrow, or closes it. In our test rev-vdW-DF2 gave NiCl₂ 1.0 eV, where HSE06 gave 4.2."], "structure": {"cell": {"a": 5.388, "b": 2.938, "c": 3.976}, "sites": [["Fe", "4c", 0.1779, 0.25, 0.1201], ["B", "4c", 0.0348, 0.25, 0.6199]], "relaxed_in": "rev-vdW-DF2", "starting_structure": "a measured one from the Crystallography Open Database", "before_relaxation": {"space_group": "Pnma", "cell": {"a": 5.502, "b": 2.948, "c": 4.06}, "sites": [["Fe", "4c", 0.1771, 0.25, 0.1199], ["B", "4c", 0.0363, 0.25, 0.6141]]}}, "values": {"volume_Å3_per_atom": 7.87, "density_g_per_cm3": 7.03, "formation_energy_eV_per_atom": -0.38, "band_gap_eV": 0.0, "magnetic_order": "ferromagnetic", "net_spin_moment_μB_per_formula_unit": 1.15, "largest_atomic_spin_moment_μB": 1.18}, "measured": ["Measured at 300 K: a = 5.502 Å, b = 2.948 Å and c = 4.060 Å (Bocarsly et al., Chemistry of Materials, 2019; COD 4003012). The relaxed volume is 4.4% smaller. In the measured cell, the relaxed fractional coordinates put every atom within 0.03 Å of its measured place."], "notes_on_the_results": {"notes": ["Relaxed FeB: space group Pnma, 8 atoms in the primitive cell, 7.87 Å³ per atom, 7.03 g/cm³", "Neighbours: Fe has 7 B (6 at 2.13 and 1 at 2.15 Å) and 10 Fe at 2.59 to 2.94 Å. B has 2 B at 1.79 Å (110° apart) and 7 Fe (6 at 2.13 and 1 at 2.15 Å).", "Formation energy: −0.380 eV per atom, from ferromagnetic bcc Fe (space group Im-3m) and α-rhombohedral B (space group R-3m).", "Magnetism: ferromagnetic, with a net moment of 1.15 μB per formula unit (μ₀M = 0.849 T). The moments within atomic spheres, whose radii are about 0.4 of each atom's shortest bond and so grow with it, are Fe 1.18, B −0.04 μB.", "This is the lowest state found from 19 collinear starts. On the structure relaxed from parallel spins, rougher runs with fewer k-points give the states these energies in meV per Fe, by the share of Fe–Fe pairs that are opposed: parallel, 0; 1/3 at 2.59 Å and half at 2.89 Å, +37; 5/12 at 2.59 Å and 1/4 at 2.89 Å, +47; 1/3 at 2.59 Å and all at 2.89 Å, +62; all at 2.59 Å and none at 2.89 Å, +63. With each relaxed and with the full k-points, the best other state lies 26 meV per Fe higher. The list leaves out further states, from +79 up.", "Band gap (rev-vdW-DF2): none, so it is a metal. The density of states at the Fermi level, averaged over about 0.1 eV, is 0.83 per eV per atom. Its spin polarisation is 77%, in favour of the minority spin."]}, "run_times": {"this_calculation": ["VASP, rev-vdW-DF2 single point, 17 runs (8 atoms): from 29 s (360 k-points, light settings) to 2.2 min (704 k-points, spin-polarised) on 16 vCPUs, summing to 18 min.", "VASP, rev-vdW-DF2 single point, 12 runs (spin-polarised): from 2.2 min (16 atoms, 180 k-points, light settings) to 14 min (32 atoms, 192 k-points) on 32 vCPUs, summing to 71 min.", "The learned potential PET-OMat, finite-difference Hessian to precondition DFT's relaxation, 7 runs: from 9 s (8 atoms) to 15 s (32 atoms) on 4 vCPUs (AMD EPYC), summing to 79 s.", "VASP, rev-vdW-DF2 relaxation, 2 runs (8 atoms): 3.2 min (280 k-points, spin-polarised, 4 steps) and 5.5 min (320 k-points, 7 steps) on 16 vCPUs (AMD EPYC).", "VASP, rev-vdW-DF2 relaxation, 5 runs: from 3.4 min (16 atoms, 168 k-points, 4 steps) to 41 min (32 atoms, 84 k-points, spin-polarised, 5 steps) on 32 vCPUs, summing to 90 min.", "VASP, rev-vdW-DF2 single point with band energies (8 atoms, 704 k-points, bands at 310 k-points, spin-polarised): 4.2 min on 16 vCPUs (Intel Xeon).", "Together these used 94 vCPU-hours."]}}